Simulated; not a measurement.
{"formula": "Li4PtHfO6", "space_group": "C2", "property": "effective masses", "method": {"name": "r²SCAN without spin–orbit coupling or phonons, as the bare bands' conductivity masses, averaged over each edge's carriers at 300 K", "program": "The DFT code and BoltzTraP2 26.3.1"}, "notes": ["A carrier's mass is the harmonic mean over directions.", "The distance to the next band is the least at one k-point, among the states within 0.1 eV of the edge.", "Coordinates of k are in the reciprocal axes of the conventional cell.", "The remaining notes are on the crystal's structure and ground state.", "In our tests on compounds of Rh, Ir, Pd, Pt or Au with oxygen or a halogen, the gap in r²SCAN was typically 30 to 50% narrower than HSE06's, which may itself be too wide."], "caution": "Some of these results are doubtful; see the notes after them.", "structure": {"cell": {"a": 5.175, "b": 9.014, "c": 5.188, "beta": 108.6}, "sites": [["Li", "2a", 0, 0, 0], ["Li", "2a", 0, 0.3141, 0], ["Li", "2a", 0, 0.6883, 0], ["Li", "2b", 0, 0.1642, 0.5], ["Pt", "2b", 0, 0.8313, 0.5], ["Hf", "2b", 0, 0.4989, 0.5], ["O", "4c", 0.2332, 0.6678, 0.7407], ["O", "4c", 0.2473, 0.8358, 0.2624], ["O", "4c", 0.2414, 0.9902, 0.7367]], "relaxed_in": "r²SCAN", "starting_structure": "a calculated one from the Open Quantum Materials Database"}, "values": {"electron_mass_mₑ": 2.6, "electron_masses_by_direction_mₑ": {"at 6° from [101]": 1.2, "along b": 3.9, "at 6° from [10−1]": 11}, "electron_density_of_states_mass_mₑ": 5.1, "effective_density_of_conduction_states_at_300_K_per_cm3": 2.9e+20, "conduction_bottom_at": "near k = (0.18, 1, 0.36)", "distance_to_the_next_conduction_band_eV": 0.17, "hole_mass_mₑ": 3.3, "hole_masses_by_direction_mₑ": {"at 7° from c": 2.5, "at 7° from the normal to the bc plane": 3.4, "along b": 4.8}, "hole_density_of_states_mass_mₑ": 4.5, "effective_density_of_valence_states_at_300_K_per_cm3": 2.4e+20, "valence_top_at": "zone-boundary point k = (0, 1, 0)", "distance_to_the_next_valence_band_eV": 0.22}, "ground_state": {"method": "r²SCAN", "program": "dft", "energy_above_hull_meV_per_atom": 21, "magnetic_order": "none"}, "notes_on_the_results": {"notes": ["HSE06 puts the conduction bottom at zone-boundary point k = (0, 1, 0.5), so the electrons' masses may differ from these."], "on_the_method": {"known_error": "We have no test on bands as narrow as its holes', whose masses depend strongly on the functional, and whose real carriers often hop as small polarons."}}, "run_times": {"this_property": ["r²SCAN single point with band energies, 5 runs (12 atoms, 100 k-points): from 9 s to 22 s (both of those: bands at 320 k-points) on 16 vCPUs, summing to 75 s.", "r²SCAN single point with band energies (12 atoms, 100 k-points, bands at 1 k-point): 15 s on 4 vCPUs (Intel Xeon).", "BoltzTraP2, band interpolation and Boltzmann transport (12 atoms, 5 bands, 572 irreducible k-points): 13 s on 4 vCPUs (Intel Xeon).", "Together these used 22 vCPU-minutes."]}}